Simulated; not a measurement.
{"material": "amorphous SiO₂/largely crystalline HfO₂ with an oxide layer of 50% Ga and 50% Nb", "family": "dipole layers between amorphous silica and largely crystalline hafnia", "design": {"dopant": "Ga", "codopant": "Nb", "share": 50}, "added_cations_1e14_per_cm2": {"Ga": 3.63, "Nb": 3.63}, "method": "Learned potentials made this structure. NEP89 quenched the two films, and PET-MAD relaxed them, and then, with every mass set to 25 u, melted the middle of the stack at 5000 K, held it at 3200 K for 4.5 ps, cooled it to 1400 K in 9 ps and then to 100 K, and relaxed it. r²SCAN at 500 eV (PAW, Γ point, dipole correction) then relaxed it for up to 12 steps, towards 0.12 eV/Å. Atoms tagged 0 stayed where the potentials put them, and those tagged 2 moved as one body. The undoped stacks' and crystalline oxides' values were calculated beforehand in the DFT code, with the same PAW files. A threshold shift is the vacuum step of a blank, which is the same stack with a layer of HfO₂, less this stack's.", "check_against_measurements": "This method missed its check: for six elements, differences between mean shifts were 0.32 V off, where 0.25 was allowed and predicting no change gives 0.44. That supports a large change's direction, and not its size. The other quantities are unchecked. No measured shift was compared for Ga. No measured shift was compared for Nb.", "limits": "There is no silicon channel, gate metal or fixed charge, and the layer was put at the interface by hand. The potentials have no explicit long-range electrostatics. PET-MAD's energies favour large dipoles more than r²SCAN's do, so it probably exaggerates differences between layers. The slab's free faces can set its gap. The melt's height is fixed by an assumed volume for each oxide, which the added thickness mostly repeats.", "note": "This is one small glass. Its step scatters from glass to glass by 0.6 to 1.2 V, depending on the layer, so only the mean of many is a prediction. A state's shares are as the DFT code divides it among the atoms, and another division would give other shares.", "zero_of_the_shifts": "The blank only adds HfO₂ to HfO₂, which should shift nothing, yet its vacuum step lies 0.26 ± 0.05 V from that of the stack with no layer, for an unknown cause. So the zero of these shifts is unsure by about that much, and those from the blank were mostly more negative than the measured ones. This layer's mean shift is negative from the blank and positive from the stack with no layer, so the calculation doesn't show which way it moves a threshold.", "threshold_shift_of_all_cells_V": {"mean": -0.053, "standard_error": 0.07, "cells": 127, "mean_from_the_stack_with_no_layer": 0.209}, "r2SCAN": {"vacuum_step_hafnia_less_silica_eV": -0.801, "slab_gap_eV": 2.996, "highest_filled_state_shares": {"O": 0.95, "Si": 0.0, "Hf": 0.05, "Ga": 0.0, "Nb": 0.0}, "lowest_empty_state_shares": {"O": 0.33, "Si": 0.01, "Hf": 0.02, "Ga": 0.01, "Nb": 0.64}, "threshold_shift_V": -0.115, "largest_force_left_eV_per_angstrom": 0.117, "dopants": {"Ga": {"effective_coordination_number": 3.99, "oxygen_bond_angstrom": 1.867, "share_of_its_oxygens_on_Si": 0.43, "share_of_its_oxygens_on_Hf": 0.5}, "Nb": {"effective_coordination_number": 4.55, "oxygen_bond_angstrom": 1.909, "share_of_its_oxygens_on_Si": 0.25, "share_of_its_oxygens_on_Hf": 0.5}}, "Si_O_Si_bridges": 41, "oxygens_on_one_Si": 14, "O_O_bonds": 0}, "structure_from_the_learned_potentials": {"cell_angstrom": [10.5, 10.5, 30.0], "elements": "O O O O O O O O O O Si O O Si O Si O Si Si Si O O Si O Si Si O O O O O O O O O Si Si Si Si O O O O Si Si Si Si O O O O O O Si O Si Si Si O Si Si O O O Si O O O O O O O O O Hf O O Hf O O O O Hf Hf O Hf Hf O O O O O O O Hf Hf Hf O O O Hf O O O O Hf O O O O O Hf Hf O O O O Hf O O O Hf Hf O O Hf Hf O O O Hf O Hf O O Hf Hf O Hf O Hf O O O Ga O Ga O O O O O Nb Nb O O O O O O O Nb Ga O Ga Nb O O", "tags": "111111010110011001101100110001111110100000001100101011010100010101000000212212122222111121121111122112211112221212222211212122112222211111212211111111111111111111111111", "positions_angstrom": [[2.12, 6.318, 12.777], [4.626, 0.138, 15.518], [0.096, 2.052, 11.632], [1.414, 0.401, 10.18], [3.981, 5.939, 10.884], [5.462, 4.673, 18.598], [4.453, 9.65, 7.149], [9.295, 6.09, 11.55], [8.537, 1.467, 6.7], [8.004, 7.601, 9.9], [3.592, 5.727, 12.444], [7.376, 3.233, 5.387], [0.946, 4.693, 7.389], [3.799, 2.57, 12.785], [6.301, 0.023, 10.978], [6.876, 3.673, 9.31], [5.668, 2.308, 6.912], [6.54, 0.937, 12.424], [1.453, 1.968, 10.661], [7.638, 4.477, 6.428], [7.458, 4.825, 10.285], [6.95, 2.133, 9.806], [7.037, 1.801, 6.172], [3.736, 7.984, 9.208], [3.208, 0.988, 15.449], [10.443, 10.28, 9.858], [4.227, 7.091, 6.801], [0.634, 2.072, 6.98], [2.06, 8.692, 7.282], [9.488, 10.202, 11.165], [3.815, 4.169, 12.754], [4.461, 6.494, 13.59], [8.028, 1.587, 12.351], [2.759, 2.146, 11.6], [10.496, 7.619, 13.345], [10.15, 5.696, 7.413], [9.086, 6.957, 12.875], [1.544, 3.213, 7.718], [5.978, 0.838, 9.559], [6.539, 0.26, 5.795], [0.088, 8.867, 9.115], [5.784, 6.479, 8.778], [7.687, 3.846, 7.926], [4.573, 2.698, 8.038], [5.813, 0.492, 16.534], [4.795, 7.039, 9.994], [0.469, 8.68, 7.532], [9.09, 5.178, 6.287], [5.511, 7.914, 11.119], [5.279, 3.87, 8.953], [6.478, 10.288, 13.505], [10.352, 9.984, 6.757], [3.403, 2.108, 14.27], [9.541, 0.945, 12.276], [9.738, 0.863, 8.887], [1.228, 6.756, 14.07], [5.798, 6.813, 7.17], [8.522, 6.088, 10.118], [4.536, 1.378, 8.994], [9.944, 0.983, 7.287], [3.575, 8.362, 7.619], [2.972, 10.497, 20.938], [6.461, 5.6, 6.341], [7.967, 4.446, 16.144], [6.073, 9.755, 7.012], [5.308, 1.982, 12.43], [9.519, 5.755, 8.906], [6.605, 8.215, 6.86], [3.15, 3.108, 7.377], [6.627, 10.364, 8.428], [1.504, 2.949, 9.306], [10.481, 7.232, 7.015], [4.65, 1.378, 22.796], [8.577, 5.971, 14.067], [1.147, 8.099, 24.185], [1.145, 9.352, 22.602], [9.792, 6.284, 16.98], [6.396, 5.514, 23.085], [8.87, 8.329, 15.456], [1.15, 6.627, 22.797], [6.396, 4.139, 24.555], [8.143, 9.354, 22.602], [9.897, 5.516, 23.085], [4.649, 2.847, 24.187], [0.809, 5.392, 14.818], [1.113, 4.057, 20.449], [0.344, 9.546, 15.024], [8.301, 8.157, 18.558], [8.146, 6.63, 22.795], [0.839, 3.221, 16.675], [8.164, 5.522, 19.077], [1.15, 4.101, 22.605], [6.12, 2.12, 16.438], [6.542, 0.085, 20.938], [2.936, 7.528, 17.889], [1.2, 9.12, 20.446], [2.902, 0.998, 18.873], [2.899, 1.699, 24.613], [2.896, 4.14, 24.563], [0.981, 0.152, 19.032], [8.141, 4.014, 20.435], [9.892, 1.701, 24.612], [2.899, 6.951, 24.613], [6.311, 5.395, 20.904], [10.156, 10.172, 16.714], [6.411, 6.588, 19.128], [9.879, 5.31, 20.955], [6.396, 9.391, 24.56], [8.147, 1.382, 22.786], [4.647, 6.629, 22.793], [5.187, 4.717, 15.801], [9.894, 0.265, 23.086], [4.764, 3.985, 20.457], [6.396, 6.948, 24.612], [9.897, 6.95, 24.611], [4.653, 9.354, 22.6], [4.644, 4.102, 22.604], [2.896, 0.265, 23.085], [2.714, 7.871, 20.981], [9.762, 2.804, 20.193], [1.146, 1.377, 22.802], [4.304, 8.822, 20.529], [4.648, 8.098, 24.185], [9.865, 0.008, 21.02], [2.897, 9.392, 24.554], [8.147, 2.849, 24.181], [6.458, 1.416, 19.462], [4.531, 2.172, 19.535], [8.147, 4.106, 22.599], [6.402, 1.698, 24.61], [8.146, 8.099, 24.186], [9.895, 4.142, 24.556], [6.399, 0.262, 23.084], [2.959, 4.877, 20.86], [1.986, 0.077, 14.991], [9.896, 6.642, 19.182], [8.164, 9.24, 20.481], [3.294, 9.405, 18.754], [1.147, 2.85, 24.189], [6.519, 2.859, 20.921], [2.898, 5.512, 23.09], [9.892, 9.392, 24.557], [1.075, 7.796, 18.731], [4.445, 7.14, 19.111], [7.431, 9.109, 14.461], [3.048, 1.511, 16.969], [7.14, 8.609, 11.119], [7.482, 2.972, 18.57], [9.865, 8.031, 20.665], [7.156, 10.103, 16.162], [5.568, 0.193, 18.099], [0.662, 5.083, 18.771], [0.952, 4.928, 16.718], [5.072, 6.555, 15.36], [6.654, 6.479, 17.03], [1.891, 2.493, 19.694], [2.65, 5.673, 17.083], [4.15, 7.809, 16.304], [6.407, 8.116, 20.457], [8.057, 8.241, 12.707], [1.588, 7.869, 15.189], [6.468, 3.873, 17.051], [8.582, 9.602, 17.339], [8.362, 0.29, 18.931], [10.042, 1.14, 19.535], [8.259, 6.426, 15.892], [6.606, 7.467, 14.816], [9.884, 0.227, 13.669]]}, "structure_after_r2SCAN": {"cell_angstrom": [10.5, 10.5, 30.0], "elements": "O O O O O O O O O O Si O O Si O Si O Si Si Si O O Si O Si Si O O O O O O O O O Si Si Si Si O O O O Si Si Si Si O O O O O O Si O Si Si Si O Si Si O O O Si O O O O O O O O O Hf O O Hf O O O O Hf Hf O Hf Hf O O O O O O O Hf Hf Hf O O O Hf O O O O Hf O O O O O Hf Hf O O O O Hf O O O Hf Hf O O Hf Hf O O O Hf O Hf O O Hf Hf O Hf O Hf O O O Ga O Ga O O O O O Nb Nb O O O O O O O Nb Ga O Ga Nb O O", "tags": "111111010110011001101100110001111110100000001100101011010100010101000000212212122222111121121111122112211112221212222211212122112222211111212211111111111111111111111111", "positions_angstrom": [[2.249, 6.402, 12.752], [4.775, 0.222, 15.461], [0.158, 2.074, 11.624], [1.442, 0.408, 10.16], [4.052, 5.937, 10.862], [5.645, 4.789, 18.52], [4.453, 9.65, 7.149], [9.339, 6.117, 11.522], [8.537, 1.467, 6.7], [7.996, 7.597, 9.885], [3.694, 5.756, 12.427], [7.376, 3.233, 5.387], [0.946, 4.693, 7.389], [3.865, 2.599, 12.725], [6.341, 0.037, 10.965], [6.876, 3.673, 9.31], [5.668, 2.308, 6.912], [6.604, 0.985, 12.384], [1.497, 1.974, 10.651], [7.638, 4.477, 6.428], [7.468, 4.823, 10.287], [6.956, 2.131, 9.785], [7.037, 1.801, 6.172], [3.736, 7.984, 9.208], [3.339, 1.029, 15.39], [10.467, 10.289, 9.851], [4.227, 7.091, 6.801], [0.634, 2.072, 6.98], [2.06, 8.692, 7.282], [9.524, 10.234, 11.162], [3.857, 4.194, 12.724], [4.62, 6.501, 13.537], [8.084, 1.643, 12.302], [2.829, 2.154, 11.546], [10.602, 7.678, 13.258], [10.15, 5.696, 7.413], [9.175, 7.023, 12.827], [1.544, 3.213, 7.718], [5.978, 0.838, 9.559], [6.539, 0.26, 5.795], [0.088, 8.867, 9.115], [5.784, 6.479, 8.778], [7.687, 3.846, 7.926], [4.573, 2.698, 8.038], [5.959, 0.59, 16.472], [4.819, 7.064, 9.987], [0.469, 8.68, 7.532], [9.09, 5.178, 6.287], [5.534, 7.962, 11.093], [5.279, 3.87, 8.953], [6.568, 10.344, 13.469], [10.352, 9.984, 6.757], [3.486, 2.136, 14.204], [9.587, 0.988, 12.256], [9.738, 0.863, 8.887], [1.318, 6.817, 14.014], [5.798, 6.813, 7.17], [8.526, 6.093, 10.115], [4.536, 1.378, 8.994], [9.944, 0.983, 7.287], [3.575, 8.362, 7.619], [3.16, 10.63, 20.835], [6.461, 5.6, 6.341], [8.138, 4.551, 16.105], [6.073, 9.755, 7.012], [5.371, 2.025, 12.359], [9.519, 5.755, 8.906], [6.605, 8.215, 6.86], [3.15, 3.108, 7.377], [6.627, 10.364, 8.428], [1.504, 2.949, 9.306], [10.481, 7.232, 7.015], [4.821, 1.515, 22.697], [8.685, 6.058, 14.035], [1.318, 8.236, 24.087], [1.316, 9.49, 22.504], [9.963, 6.405, 16.903], [6.567, 5.651, 22.986], [9.021, 8.419, 15.393], [1.321, 6.764, 22.699], [6.567, 4.277, 24.457], [8.314, 9.492, 22.504], [10.068, 5.653, 22.987], [4.82, 2.984, 24.088], [0.887, 5.441, 14.732], [1.282, 4.182, 20.358], [0.464, 9.611, 14.963], [8.47, 8.288, 18.471], [8.318, 6.767, 22.697], [1.008, 3.335, 16.629], [8.329, 5.654, 18.984], [1.321, 4.238, 22.507], [6.278, 2.209, 16.363], [6.7, 0.209, 20.839], [3.104, 7.654, 17.8], [1.373, 9.234, 20.358], [3.068, 1.116, 18.805], [3.07, 1.837, 24.514], [3.068, 4.278, 24.465], [1.147, 0.267, 18.955], [8.307, 4.151, 20.346], [10.063, 1.838, 24.514], [3.07, 7.088, 24.515], [6.478, 5.518, 20.81], [10.323, 10.265, 16.65], [6.574, 6.71, 19.051], [10.047, 5.441, 20.854], [6.568, 9.528, 24.462], [8.318, 1.52, 22.688], [4.818, 6.766, 22.695], [5.342, 4.818, 15.767], [10.066, 0.402, 22.988], [4.925, 4.105, 20.37], [6.567, 7.086, 24.514], [10.068, 7.088, 24.513], [4.824, 9.491, 22.502], [4.815, 4.239, 22.506], [3.068, 0.402, 22.987], [2.898, 8.006, 20.904], [9.92, 2.937, 20.104], [1.317, 1.515, 22.704], [4.488, 8.946, 20.441], [4.82, 8.236, 24.086], [10.027, 0.148, 20.928], [3.068, 9.529, 24.456], [8.318, 2.986, 24.083], [6.619, 1.545, 19.381], [4.692, 2.306, 19.44], [8.318, 4.244, 22.501], [6.573, 1.835, 24.511], [8.317, 8.236, 24.088], [10.066, 4.28, 24.458], [6.57, 0.399, 22.986], [3.124, 5.0, 20.757], [2.139, 0.085, 14.938], [10.07, 6.769, 19.095], [8.334, 9.372, 20.394], [3.437, 9.519, 18.67], [1.318, 2.988, 24.091], [6.683, 2.981, 20.829], [3.069, 5.65, 22.991], [10.063, 9.529, 24.459], [1.252, 7.901, 18.658], [4.616, 7.269, 19.013], [7.575, 9.206, 14.413], [3.177, 1.588, 16.89], [7.169, 8.635, 11.105], [7.66, 3.086, 18.489], [10.031, 8.164, 20.573], [7.31, 10.212, 16.096], [5.715, 0.295, 18.039], [0.84, 5.205, 18.682], [1.124, 5.039, 16.642], [5.219, 6.65, 15.309], [6.795, 6.615, 16.95], [2.032, 2.605, 19.609], [2.827, 5.799, 16.976], [4.281, 7.938, 16.191], [6.59, 8.237, 20.374], [8.148, 8.302, 12.655], [1.665, 7.912, 15.149], [6.634, 3.964, 16.984], [8.736, 9.746, 17.28], [8.529, 0.43, 18.846], [10.222, 1.277, 19.45], [8.41, 6.537, 15.853], [6.74, 7.572, 14.755], [9.936, 0.277, 13.648]]}, "run_times": ["melt and quench of 2 cells with the learned potential PET-MAD, 64 runs (168 atoms): 3,096 to 5,842 s each on 4 vCPUs (AMD EPYC, Intel Xeon).", "r²SCAN relaxation, 127 runs (168 atoms): 116 to 860 s each on 16 vCPUs (AMD EPYC, Intel Xeon).", "HSE06 single point, 4 runs (168 atoms): 423 to 811 s each on 16 vCPUs (AMD EPYC, Intel Xeon)."]}